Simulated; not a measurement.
{"what": "The least recoil energy that knocks O off a surface, as in sputtering and in the ion step of plasma atomic layer etching", "surface": "bare Ru(10-10), then modified (added O: 24 in the cell, or 26.2 per nm²)", "kick": "It's given to the O atom, along the outward normal.", "series": "Other records change the material, its ending, the modifier, its coverage, the kicked atoms or the angle.", "method": "Born–Oppenheimer molecular dynamics in plane-wave PAW DFT, with r²SCAN in VASP, a cutoff of 400 eV and no dipole correction. It has a shifted 2×2 mesh, Gaussian smearing of 0.2 eV, whose free energy it follows, and the PAW files O and Ru.", "search": "The kicked atoms are given one common velocity, and the rest start still, at 0 K. Velocity Verlet moves them on VASP's forces, with no thermostat and a time step that keeps each move under about 0.1 Å. As bonds stretch, the electrons are solved again from spin-polarised starts, and a lower state is taken. A trial near the threshold then goes back to about where that state became the lower. The energy that it still gains is added to the outward motion of the kicked atoms and their ligands. A trial ends once the leading atom has turned back, or has come clear, with whatever it carries, by 2.5 Å more than the covalent radii's sum and at least 4 Å, or by 0.8 Å less once it's over the whole slab and pulled by under 0.2 eV/Å. One that does neither in 1.6 ps or 700 steps, or that nears the slab's next image, counts as not leaving. One that is clear counts as leaving if it has energy to spare. That is its kinetic energy along the normal, less the binding that remains and the numerical drift of the total energy, of which a hot molecule, or one with atoms that weren't kicked, is charged only its rise's share. The binding comes from the slab and the fragment calculated apart, each neutral and as it stands. Kicks are tried until one that takes it off and one that doesn't lie within 6%. That assumes that a stronger kick never does less, which can fail where the atom runs into others or can take them with it.", "limits": "This is one site and one direction, and counts only the first flight. What leaves is taken to be neutral, and the electrons stay in their lowest state that was found. Their total spin is free to change, which a real flight may be too quick for, and would then cost more. There are no vibrations, which would spread the threshold, and no spin–orbit coupling, which would lower it for a heavy open-shell atom. It isn't the ion energy at which sputtering begins, since an ion passes on only part of its energy, and that has to be turned outwards.", "check_against_measurements": "Three thresholds in r²SCAN were checked against electron-beam damage. A threshold's largest part is the energy to free an atom, which was checked by 24 elements' cohesive energies, without zero-point or spin–orbit terms. In r²SCAN those are a mean of 0.36 eV (6%) off, and the differences between elements 0.51 eV (25%), of which 94% have the right sign. The three thresholds meet the marks that were set beforehand, but those differences miss theirs, of 20%, so a comparison between elemental solids is rough. Its bonds to other elements weren't checked.", "slab": "Ru₆₄O₂₄, over 92 Å². The slab was cut from the bulk crystal, with 8 atomic layers. The lowest 2 are held at the bulk's places. The modified layer is the lowest, in r²SCAN+rVV10 in our DFT code, of those that learned potentials proposed after 20,094 trial structures. A plasma leaves a layer that is less ordered, and often thicker. Its lattice is r²SCAN+rVV10's, from our DFT code. Its free atoms were relaxed in r²SCAN in VASP, to a largest force of 0.04 eV/Å.", "threshold_in_r²SCAN": {"no_threshold": "The search was stopped before any trial had given a result, for want of computing time."}, "the_kicked_atoms": {"about": "In r²SCAN, before the kick. Bonds are judged by distance, up to 1.25 times the covalent radii's sum, but none is counted between a compound's cations, and only one for an H on a non-metal. Bader's charges scatter by about 0.1 e between like atoms.", "kicked_mass_Da": 16.0, "depth_of_the_O_under_the_highest_atom_Å": 0.01, "bonds_to_the_rest_Å": {"O–Ru": [1.83, 1.85]}, "Bader_charges_e": {"the_kicked_O": -0.74, "mean_of_the_atoms_that_hold_it": {"Ru": 1.58}}}, "frozen_removal_energy": {"about": "The energy to take the kicked atoms far away with every atom frozen, theirs and the slab's, as single points on the r²SCAN structure. The slab and the free atoms are each neutral, and each the lowest that a few starting spins led to. The other methods start from r²SCAN's electronic states, and only rVV10 has long-range dispersion. Nothing relaxes, so it's more than a desorption energy.", "eV": {"r²SCAN": 6.18, "r²SCAN+rVV10": 6.29, "PBEsol": 7.02, "RPBE": 5.84}, "the_methods": "agree that it costs energy", "spread_eV": 1.17, "spread_%_of_r²SCAN's": 19.0, "moments_in_r²SCAN_μB": {"free O": 2, "the slab that is left": 0.63}, "note": "The slab that is left has 0.0 μB in PBEsol and 0.0 μB in RPBE."}, "tests_of_the_method": {"The frozen removal energy in r²SCAN on a shifted 3×4 mesh": {"eV": 6.16, "difference_eV": -0.01, "difference_%": -0.2}}, "structure": {"about": "In Å, with atoms counted from 0.", "cell": [[10.788, 0.0, 0.0], [0.0, 8.504, 0.0], [0.0, 0.0, 24.5]], "symbols": ["Ru", "Ru", "Ru", "Ru", "Ru", "Ru", "Ru", "Ru", "Ru", "Ru", "Ru", "Ru", "Ru", "Ru", "Ru", "Ru", "Ru", "Ru", "Ru", "Ru", "Ru", "Ru", "Ru", "Ru", "Ru", "Ru", "Ru", "Ru", "Ru", "Ru", "Ru", "Ru", "Ru", "Ru", "Ru", "Ru", "Ru", "Ru", "Ru", "Ru", "O", "O", "O", "O", "O", "O", "O", "O", "O", "O", "O", "Ru", "Ru", "Ru", "Ru", "Ru", "Ru", "Ru", "Ru", "Ru", "Ru", "Ru", "Ru", "Ru", "Ru", "Ru", "Ru", "Ru", "Ru", "Ru", "Ru", "Ru", "Ru", "Ru", "Ru", "O", "O", "O", "O", "O", "O", "O", "O", "O", "O", "O", "O", "O"], "positions": [[2.697, 1.063, 2.0], [2.697, 5.315, 2.0], [5.394, 1.063, 2.0], [5.394, 5.315, 2.0], [8.091, 1.063, 2.0], [8.091, 5.315, 2.0], [0.0, 1.063, 2.0], [0.0, 5.315, 2.0], [4.045, 3.189, 2.779], [4.045, 7.441, 2.779], [6.742, 3.189, 2.779], [6.742, 7.441, 2.779], [9.44, 3.189, 2.779], [9.44, 7.441, 2.779], [1.348, 3.189, 2.779], [1.348, 7.441, 2.779], [4.049, 1.043, 4.325], [4.046, 5.327, 4.261], [6.739, 1.045, 4.329], [6.744, 5.326, 4.265], [5.389, 3.189, 5.057], [5.39, 7.439, 5.101], [8.1, 3.184, 5.053], [8.096, 7.447, 5.093], [5.392, 1.064, 6.698], [5.39, 5.335, 6.638], [8.092, 1.051, 6.698], [8.097, 5.347, 6.61], [6.755, 3.202, 7.256], [6.745, 7.385, 7.414], [9.431, 3.192, 7.273], [9.437, 7.391, 7.441], [6.711, 1.654, 9.252], [6.796, 5.102, 8.872], [9.446, 1.623, 9.276], [9.395, 5.111, 8.879], [8.094, 5.768, 12.309], [8.003, 7.782, 10.794], [-0.01, 4.029, 11.448], [0.08, 7.675, 10.849], [6.689, 3.457, 10.007], [4.087, 3.445, 10.008], [8.06, 1.246, 10.673], [5.401, 9.741, 10.731], [1.317, 8.092, 9.282], [8.087, 5.819, 10.323], [9.446, -0.453, 9.375], [0.022, 5.711, 10.318], [1.386, 7.431, 12.31], [9.403, 7.392, 12.149], [6.739, 4.538, 12.564], [9.443, 1.043, 4.325], [9.44, 5.327, 4.261], [12.133, 1.046, 4.329], [12.138, 5.327, 4.265], [10.783, 3.189, 5.057], [10.784, 7.439, 5.101], [13.494, 3.184, 5.053], [13.49, 7.447, 5.093], [10.786, 1.064, 6.698], [10.784, 5.335, 6.638], [13.486, 1.051, 6.697], [13.491, 5.347, 6.61], [12.149, 3.202, 7.256], [12.139, 7.385, 7.414], [14.825, 3.192, 7.273], [14.831, 7.391, 7.441], [12.105, 1.654, 9.252], [12.19, 5.102, 8.872], [14.84, 1.623, 9.276], [14.789, 5.111, 8.879], [13.488, 5.768, 12.309], [13.397, 7.782, 10.794], [5.384, 4.029, 11.448], [5.474, 7.675, 10.849], [12.083, 3.457, 10.007], [9.481, 3.445, 10.008], [13.454, 1.246, 10.673], [14.805, 4.506, 12.575], [10.795, 9.741, 10.731], [6.711, 8.092, 9.282], [13.481, 5.819, 10.323], [14.84, -0.453, 9.375], [5.416, 5.711, 10.318], [6.78, 7.431, 12.31], [14.797, 7.392, 12.148], [12.133, 4.538, 12.564], [9.411, 4.506, 12.575]], "held_atoms": [0, 1, 2, 3, 4, 5, 6, 7, 8, 9, 10, 11, 12, 13, 14, 15], "kicked_atoms": [50], "direction_of_the_kick": [0, 0, 1]}, "run_times": ["r²SCAN relaxation in VASP (88 atoms): 4,060 s on 32 vCPUs (Intel Xeon).", "single point in VASP (r²SCAN), 4 runs (87 to 88 atoms): 464 to 7,888 s each on 32 vCPUs (AMD EPYC, Intel Xeon).", "single points of a free atom or molecule in VASP, in several spin states (r²SCAN) (1 atoms): 37 s on 16 vCPUs (AMD EPYC).", "single points in VASP (r²SCAN, r²SCAN+rVV10, PBEsol, RPBE), 2 runs (87 to 88 atoms): 894 to 4,169 s each on 32 vCPUs (AMD EPYC).", "single points of a free atom or molecule in VASP, in several spin states (r²SCAN, r²SCAN+rVV10, PBEsol, RPBE) (1 atoms): 45 s on 16 vCPUs (AMD EPYC).", "r²SCAN single point in VASP, with Bader's charges by critic2 (88 atoms): 572 s on 32 vCPUs (AMD EPYC)."]}